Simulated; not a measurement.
{"formula": "NaV5Br12", "space_group": "P1", "property": "a calculation that gave no result", "of": {"calculation": "magnetocrystalline anisotropy", "settings": {"functional": "r2SCAN", "self-consistent": false}}, "method": {"name": "magnetocrystalline anisotropy, for the crystal as relaxed in r²SCAN+U+rVV10 (U = 1 eV on V)", "program": "dft"}, "notes": ["The remaining notes are on the crystal's structure and ground state.", "The crystal's structure is within 0.1 Å of space group C2/m.", "In our tests on five chlorides and bromides, the gap in r²SCAN with a U was up to 1.5 eV too narrow.", "r²SCAN+U+rVV10 can choose the wrong magnetic order, or give one to a crystal that really has none.", "With a U, an order of the d orbitals can distort a crystal far more than it really does."], "caution": "The crystal's structure or ground state is in some doubt; see the notes after the results.", "structure": {"cell": {"a": 6.606, "b": 6.618, "c": 12.62, "alpha": 95.1, "beta": 94.88, "gamma": 119.94}, "sites": [["Na", "1a", 0, 0, 0], ["V", "1a", 0.1665, 0.834, 0.5], ["V", "1a", 0.3325, 0.6648, 1], ["V", "1a", 0.5004, 0.5003, 0.5], ["V", "1a", 0.6657, 0.3314, 0], ["V", "1a", 0.8337, 0.1666, 0.4999], ["Br", "1a", 0.0486, 0.4071, 0.1216], ["Br", "1a", 0.1276, 0.1276, 0.3797], ["Br", "1a", 0.2055, 0.539, 0.6185], ["Br", "1a", 0.3179, 0.3259, 0.8784], ["Br", "1a", 0.4009, 0.0316, 0.1219], ["Br", "1a", 0.4622, 0.794, 0.3814], ["Br", "1a", 0.54, 0.2075, 0.6192], ["Br", "1a", 0.5901, 0.9503, 0.878], ["Br", "1a", 0.6754, 0.6827, 0.1215], ["Br", "1a", 0.7938, 0.4599, 0.3808], ["Br", "1a", 0.8722, 0.8738, 0.6203], ["Br", "1a", 0.9668, 0.6017, 0.8785]], "relaxed_in": "r²SCAN+U+rVV10 (U = 1 eV on V)", "starting_structure": "a guess, made by putting other elements into another crystal's structure, and relaxing or resizing it with learned potentials"}, "ground_state": {"method": "r²SCAN+U+rVV10", "program": "dft", "energy_above_hull_meV_per_atom": 8, "magnetic_order": "ferrimagnetic", "kind_of_order_is_decided_in_this_method": false}, "notes_on_the_results": {"notes": ["The anisotropy is not settled, since the spins' response to spin–orbit coupling comes out unstable. An unstable response may be the method's fault, or the calculated collinear order may be no minimum.", "The remaining notes are on the crystal's structure and ground state.", "The crystal's relaxation began in space group C2/m with 18 atoms in the primitive cell, and didn't keep that symmetry.", "The magnetic order is undecided, since the lowest states are too close to rank with confidence."]}, "run_times": {"this_calculation": ["r²SCAN single point with force-theorem magnetic anisotropy, stopped by an error, 3 runs (18 atoms, 32 k-points, spin-polarised): 2.6 to 7.0 min each on 16 vCPUs, summing to 13 min."]}}